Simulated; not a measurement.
{"formula": "Ca6N3H2Br", "space_group": "P-3m1", "property": "band gap", "method": {"name": "HSE06, without phonons or spin–orbit coupling, but for the values that name the coupling", "program": "dft", "known_error": "In our tests on 150 semiconductors to which it gave 1 to 4 eV, HSE06 missed the measured gap by 0.3 eV on average, and was up to about 1 eV too narrow in ionic ones."}, "structure": {"cell": {"a": 3.611, "c": 18.502}, "sites": [["Ca", "2c", 0, 0, 0.2459], ["Ca", "2d", "1/3", "2/3", 0.0664], ["Ca", "2d", "1/3", "2/3", 0.6212], ["N", "1a", 0, 0, 0], ["N", "2d", "1/3", "2/3", 0.3124], ["H", "2d", "1/3", "2/3", 0.8438], ["Br", "1b", 0, 0, 0.5]], "relaxed_in": "r²SCAN", "starting_structure": "a calculated one, made by putting other elements into a structure from the Materials Project or the Crystallography Open Database and relaxing it with the learned potential PET-OMat"}, "values": {"band_gap_eV": 3.11, "gap_type": "direct", "valence_top_at": "M", "conduction_bottom_at": "M", "least_direct_gap_eV": 3.11, "band_gap_with_spin_orbit_eV": 3.11}, "ground_state": {"method": "r²SCAN", "program": "dft", "energy_above_hull_meV_per_atom": 6, "band_gap_eV": 2.5, "magnetic_order": "none"}, "notes_on_the_results": {"notes": ["Spin–orbit coupling doesn't change the gap in r²SCAN on this structure, and so is taken not to change HSE06's."]}, "run_times": {"this_property": ["HSE06 single point with band energies (12 atoms, 98 k-points, bands at 4 k-points): 20 s on 16 vCPUs (AMD EPYC).", "r²SCAN+SOC single point with band energies (12 atoms, 98 k-points, with a search for the band edges over many further k-points): 14 s on 16 vCPUs (Intel Xeon).", "Together these used 9.1 vCPU-minutes.", "Of these, the runs added for a study of the band edges with spin–orbit coupling (methods run: r²SCAN+SOC) used 3.7 vCPU-minutes.", "A calculation may also rest on runs that weren't added for it."]}}